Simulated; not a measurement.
{"formula": "NiAu4Zn3", "space_group": "P4/mmm", "property": "Bader charges", "method": {"name": "r²SCAN, with Bader's analysis of the density", "program": "our DFT code", "known_error": "In our tests on over 100 crystals, our DFT code's and VASP's mean charges of an element differed by 0.01 e in the median, and by about 0.3 e at most, in perchlorates, where our DFT code's match a calculation with all the electrons."}, "notes": ["Sites are numbered by element in the order of the structure's list, and are given only where an element's atoms differ by 0.05 e or more.", "A Bader charge is not an oxidation state: in a salt it's usually smaller, and in an alloy it also counts how the atoms share the space.", "Our own script averages the atoms' charges, and gives any maximum of the density on a bond between two like atoms of a non-metal or metalloid to those atoms.", "Electrons between the atoms, as in an electride, count as an atom's unless the density has a maximum there.", "The values leave out spin–orbit coupling."], "values": {"mean_charges_e": {"Ni": 0.31, "Au": -0.55, "Zn": 0.63}, "charges_of_unlike_sites_e": {"Au1": -0.49, "Au2": -0.61}, "mean_basin_volumes_Å3": {"Ni": 10.9, "Au": 19.2, "Zn": 11.1}}, "structure": {"cell": {"a": 3.103, "c": 12.588}, "sites": [["Ni", "1a", 0, 0, 0], ["Au", "2h", 0.5, 0.5, 0.1182], ["Au", "2h", 0.5, 0.5, 0.3716], ["Zn", "1b", 0, 0, 0.5], ["Zn", "2g", 0, 0, 0.2401]], "relaxed_in": "r²SCAN", "starting_structure": "a calculated one from the Alexandria database"}, "ground_state": {"method": "r²SCAN", "program": "our DFT code", "energy_above_hull_meV_per_atom": 53, "magnetic_order": "none"}, "run_times": {"this_property": ["Our DFT code, r²SCAN single point with Bader charges (8 atoms, 726 k-points): 48 s on 4 vCPUs (Intel Xeon)."]}}